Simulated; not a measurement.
{"formula": "Cu3N", "space_group": "Pm-3m", "property": "the optical frequencies, with the atoms that move in each", "method": {"name": "lattice dynamics at Γ, starting from the crystal as relaxed in HSE06+D3", "program": "our DFT code", "run_in": "HSE06+D3", "as_run": ["Our DFT code calculated the vibrations at Γ by perturbation theory in HSE06+D3, for the relaxed crystal."], "in_general": "The harmonic frequencies at the zone centre of the primitive cell are calculated in the ground state's own method and magnetic order, for a metal or an insulator. They leave out the longitudinal shift, anharmonicity and the rest of the zone, so they can't show that a crystal is stable. Against 15 or more crystals' measurements, r²SCAN's and HSE06's highest frequency was typically 2 or 3% off, more if soft. Our DFT code gives the force constants, or VASP the forces on displaced atoms, from which our own scripts take them. The scripts impose the crystal's symmetry and the acoustic sum rule, and find the modes."}, "notes": ["Our DFT code calculated the vibrations at Γ by perturbation theory in HSE06+D3, for the relaxed crystal."], "structure": {"cell": {"a": 3.766}, "sites": [["Cu", "3c", 0, 0.5, 0.5], ["N", "1b", 0.5, 0.5, 0.5]], "relaxed_in": "HSE06+D3", "starting_structure": "a measured one from the Crystallography Open Database"}, "values": {"lowest_optical_vibration_at_Γ_in_cm⁻¹": 106, "highest_vibration_at_Γ_without_the_longitudinal_shift_in_cm⁻¹": 709}, "notes_on_the_results": {"notes": ["Optical vibrations at Γ in cm⁻¹, each with the element that has the largest share of its kinetic energy: 106 (×3, 100% Cu), 182 (×3, 90% Cu), 709 (×3, 83% N). In a polar crystal these are the transverse frequencies.", "Each element's frequency in cm⁻¹, if one of its atoms moved in every primitive cell, all in step, with the other atoms held, as a root mean square over sites and directions: Cu 205 and N 649. That leaves out the forces between an atom and its own copies, the nearest 3.8 Å away, so an atom that moved alone could be far faster. The root mean square of all the frequencies at Γ, with the three acoustic ones as zero, is 370 cm⁻¹."]}, "run_times": {"this_calculation": ["Our DFT code, HSE06+D3 DFPT Γ-point phonons with their ground state (4 atoms, 686 k-points): 2.3 min on 16 vCPUs (AMD EPYC)."]}}